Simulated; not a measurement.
{"formula": "MnSbO2(PO4)", "space_group": "Pbcn", "property": "Mössbauer parameters", "of": {"nucleus": "121Sb"}, "method": {"name": "r²SCAN", "program": "dft", "known_error": "In our tests its isomer shifts missed 16 measured ones by 0.5 mm/s on average, and its quadrupole couplings missed 83 measured ones of various elements, three of them Sb's, by 10% in the median."}, "notes": ["The parameters are for atoms at rest. Velocities are for the γ ray of 37.13 keV. They are calculated without the U, on the structure and in the magnetic order that r²SCAN+U gave. The coupling is eQVzz, for the ground level's tabulated quadrupole moment Q of −543 mb (Stone, IAEA, INDC(NDS)-0833, 2021).", "The hyperfine field rests on the calculated magnetic order, leaves out its orbital and dipolar parts, and isn't given as a value. At Sb in Pd₂MnSb it was 15% too large (Phys. Rev. C 13, OSTI 7362589).", "The isomer shift is against InSb, from the density at the nucleus by a straight line that is fitted to the measured shifts of 16 sites. In our tests that line put InSb itself at +0.47 mm/s, and not at zero. How well it ranks similar crystals hasn't been tested.", "Spin–orbit coupling is left out, which can move the gradients at and beside Sb. In our tests it moved some heavy elements' by next to nothing, and Bi's in Bi₂Se₃ by over half.", "The gradients are those of the magnetic state, whose order, uneven filling of the orbitals or slight distortion can give a site a gradient or an asymmetry that the structure's symmetry forbids.", "Where the asymmetry is near 1, the signs and Vzz's axis say little.", "The remaining notes are on the crystal's structure and ground state.", "In our tests on oxides of divalent Mn or Ni, the gap in r²SCAN with a U was mostly too narrow, by up to 1.8 eV.", "r²SCAN+U can choose the wrong magnetic order, or give one to a crystal that really has none."], "values": {"sites": {"Sb": {"isomer_shift_mm_per_s": 8.43, "quadrupole_coupling_mm_per_s": 4.67, "Vzz_1e21_V_per_m2": -10.6, "asymmetry": 0.86, "Vzz_axis": "towards a neighbouring O", "contact_hyperfine_field_T": null}}}, "structure": {"cell": {"a": 4.805, "b": 17.529, "c": 4.588}, "sites": [["Mn", "4c", 0, 0.0691, 0.25], ["Sb", "4c", 0, 0.7198, 0.25], ["P", "4c", 0, 0.4171, 0.25], ["O", "8d", 0.1487, 0.3686, 0.003], ["O", "8d", 0.1684, 0.2061, 0.0123], ["O", "8d", 0.2375, 0.4609, 0.3909]], "relaxed_in": "r²SCAN+U (U = 1.7 eV on Mn)", "starting_structure": "a calculated one from the Open Quantum Materials Database"}, "ground_state": {"method": "r²SCAN+U", "program": "dft", "energy_above_hull_meV_per_atom": 49, "magnetic_order": "antiferromagnetic"}, "notes_on_the_results": {"notes": ["At Sb the calculation gives a contact hyperfine field of size 2.3 T.", "By Löwdin's projections, Sb's valence shell holds 0.97 s and 1.74 p electrons, of which the p orbital along the axis of Vzz holds 0.59 electrons, and the two across it 0.57 each on average. These counts move charge from anions to cations, so they compare only between sites with like neighbours, and to about 0.03 electron. In our tests an imbalance of under 0.2 electron followed the gradient poorly. In a few test crystals an s electron was worth about −19 mm/s of shift, and a p electron +1."]}, "run_times": {"this_property": ["r²SCAN single point, 2 runs (72 atoms, spin-polarised): 20 s (12 k-points) and 56 s (60 k-points) on 16 vCPUs (AMD EPYC).", "r²SCAN single point with electric field gradients (72 atoms, 60 k-points, spin-polarised): 3.1 min on 16 vCPUs (AMD EPYC).", "r²SCAN single point (72 atoms, 60 k-points, spin-polarised): 4.9 min on 16 vCPUs (AMD EPYC).", "Together these used 2.5 vCPU-hours."]}}